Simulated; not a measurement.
{"formula": "Gd2InGe2", "space_group": "P4/mbm", "property": "Bader charges", "method": {"name": "r²SCAN, with Bader's analysis of the density", "program": "our DFT code", "known_error": "In our tests on over 100 crystals, our DFT code's and VASP's mean charges of an element differed by 0.01 e in the median, and by about 0.3 e at most, in perchlorates, where our DFT code's match a calculation with all the electrons."}, "notes": ["A Bader charge is not an oxidation state: in a salt it's usually smaller, and in an alloy it also counts how the atoms share the space.", "Our own script averages the atoms' charges, and gives any maximum of the density on a bond between two like atoms of a non-metal or metalloid to those atoms.", "Electrons between the atoms, as in an electride, count as an atom's unless the density has a maximum there.", "The remaining notes are on the crystal's structure and ground state.", "r²SCAN can choose the wrong magnetic order in a metal."], "caution": "The crystal's structure or ground state is in some doubt; see the notes after the results.", "values": {"mean_charges_e": {"Gd": 1.43, "In": -0.36, "Ge": -1.25}, "mean_basin_volumes_Å3": {"Gd": 19.1, "In": 27.5, "Ge": 25.4}}, "structure": {"cell": {"a": 7.396, "c": 4.263}, "sites": [["Gd", "4g", 0.179, 0.679, 0], ["In", "2b", 0, 0, 0.5], ["Ge", "4h", 0.3799, 0.8799, 0.5]], "relaxed_in": "r²SCAN", "starting_structure": "a measured one from the Crystallography Open Database"}, "ground_state": {"method": "r²SCAN", "program": "our DFT code", "energy_above_hull_meV_per_atom": 0, "magnetic_order": "antiferromagnetic"}, "notes_on_the_results": {"notes": ["The remaining notes are on the crystal's structure and ground state.", "Learned potentials relaxed some other structures of this formula and put them higher, and DFT didn't calculate them, so one may still be lower."]}, "run_times": {"this_property": ["Our DFT code, r²SCAN single point with Bader charges (20 atoms, 192 k-points, spin-polarised): 51 s on 16 vCPUs (AMD EPYC)."]}}